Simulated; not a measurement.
{"property": "energy of a planar fault", "host": "AlSb", "host_structure": "zinc-blende", "fault": "antiphase boundary on (1 1 0)", "condition": "+2% of biaxial strain", "series": ["The antiphase boundary on (1 1 0) in zinc-blende AlSb, by biaxial strain"], "definition": "The energy is the excess over the perfect crystal, for each unit of the fault's area. The two elements change places across the boundary, so that as built like atoms bond, as many of each. The strain lies in the fault's plane, and the crystal is free along the normal.", "method": "r²SCAN, with plane waves and PAW, in a periodic cell of 56 atoms with no vacuum, and two boundaries in its 61 Å. Its structure was searched for in the unstrained neutral crystal. The learned potential PET-MAD relaxed 4 shaken starts, and 4 in cells doubled in the plane. r²SCAN relaxed the ideal structure, the potential's lowest and a shake of the best, with the atoms and the cell's third vector free. No atom was added or removed. The best was then shaken and relaxed again with the biaxial strain, so a quite different form that this favours would be missed. The plane waves faded out smoothly about a cutoff of 300 eV, with Gaussian smearing of 0.01 eV, and energies are taken to zero width. It was relaxed on 6×4×1 k-points, and its energy is on 10×7×1. The DFT code's search for lower electronic states ran on each final structure, and included magnetic ones. HSE06, PBEsol and LDA repeated it as single points on r²SCAN's structures, at 300, 300 and 300 eV. The structures were scaled by 0.997 for PBEsol and 0.989 for LDA, which brings the pure host to that functional's own volume. HSE06 took the coarser mesh, and its energies add r²SCAN's change from that to the finer one. TASK gave band edges alone. There is no spin–orbit coupling, and no vibration or temperature. Neighbours are listed out to 3.26 Å, or to 1.22 times the nearest one's distance if that is more.", "known_errors": "Boundaries of this sort haven't been checked against measurements. Cells half as long again moved 14 faults' energies by 1.2 mJ/m² (0.5%) on average, and at most by 9 (2.5%). A search with about three times the starts changed none of 19 boundaries drawn at random. The effect of strain or of carriers hasn't been checked against measurements.", "fault_energy_mJ_per_m2": {"r2SCAN": 412, "HSE06": 400, "PBEsol": 365, "LDA": 383}, "agreement": "The methods agree on the sign. They span 47, or 12% of their mean size.", "band_edges": {"about": "These are one-electron levels of the repeated cell, with no exciton. Each shift is from the perfect crystal's edge, aligned by the atoms' potentials midway between faults, and a narrowing over the gap means that the bands overlap. r²SCAN looked for the edges at the crystal's valleys and along lines of the plane's zone, and the other functionals took its best k-points, which are in the cell's first two reciprocal vectors. A share is a level's within 4 Å of a fault's middle, where 29% of the atoms lie. A level that the fault binds weakly or repels depends on the faults' spacing. A shift away from the gap comes from the repetition, and a lone fault has none. Against 12 measured falls of an exciton's energy at stacking faults, HSE06's narrowing had a median error of 23% (0.03 eV). It was within 15% for six of seven faults in 4H-SiC and 78% too large for the (4,1) fault, and 31 to 52% too small in GaN, ZnO and GaAs. Other boundaries' levels weren't checked. Cells half as long again moved five narrowings by 0.02 eV (14%) on average, and more than doubled 3C-SiC's, which is polar.", "HSE06": {"perfect_gap_eV": 1.556, "narrowing_eV": 0.276, "last_filled_level": {"shift_eV": 0.226, "share_near_a_fault": 0.48, "k_in_the_plane": [0.0, 0.0]}, "first_empty_level": {"shift_eV": -0.05, "share_near_a_fault": 0.4, "k_in_the_plane": [0.0, 0.5]}}, "r2SCAN": {"perfect_gap_eV": 1.32, "narrowing_eV": 0.293, "last_filled_level": {"shift_eV": 0.236, "share_near_a_fault": 0.49, "k_in_the_plane": [0.0, 0.0]}, "first_empty_level": {"shift_eV": -0.058, "share_near_a_fault": 0.42, "k_in_the_plane": [0.0, 0.5]}}, "TASK": {"perfect_gap_eV": 2.008, "narrowing_eV": 0.437, "last_filled_level": {"shift_eV": 0.322, "share_near_a_fault": 0.56, "k_in_the_plane": [0.0, 0.0]}, "first_empty_level": {"shift_eV": -0.115, "share_near_a_fault": 0.67, "k_in_the_plane": [0.444, 0.0]}}, "agreement_on_the_narrowing": "The methods agree on the sign. They span 0.161, or 48% of their mean size."}, "at_the_fault_r2SCAN": {"energy_for_each_cell_of_the_plane_meV": 721.9, "area_of_that_cell_ang2": 28.08, "on_the_coarser_mesh_mJ_per_m2": 412, "expansion_along_the_normal_ang": 0.053, "nearest_inequivalent_atoms": [{"element": "Al", "height_ang": -5.44, "neighbours_ang": "1 Sb at 2.681, 1 Sb at 2.688, 2 Sb at 2.713"}, {"element": "Sb", "height_ang": -5.42, "neighbours_ang": "2 Al at 2.694, 2 Al at 2.713"}, {"element": "Al", "height_ang": -3.27, "neighbours_ang": "1 Sb at 2.694, 1 Sb at 2.701, 2 Sb at 2.707"}, {"element": "Sb", "height_ang": -3.27, "neighbours_ang": "1 Al at 2.681, 1 Al at 2.701, 2 Al at 2.707"}, {"element": "Sb", "height_ang": -1.18, "neighbours_ang": "1 Al at 2.701, 2 Al at 2.732, 1 Sb at 2.851"}, {"element": "Al", "height_ang": -1.02, "neighbours_ang": "1 Al at 2.562, 1 Sb at 2.701, 2 Sb at 2.732"}]}, "perfect_crystal_r2SCAN": {"space_group": "F-43m (216)", "unstrained_cell_to_which_the_indices_refer": {"a_ang": 6.178, "b_ang": 6.178, "c_ang": 6.178, "alpha": 90.0, "beta": 90.0, "gamma": 90.0}, "bulk_modulus_at_fixed_shape_and_sites_GPa": 56, "unstrained_gap_eV": 1.5, "stress_xx_yy_zz_GPa_tension_positive": [2.5, 2.0, 0.0], "atoms": [{"element": "Al", "neighbours_ang": "2 Sb at 2.689, 2 Sb at 2.714", "bader_charge_e": 1.8}, {"element": "Sb", "neighbours_ang": "2 Al at 2.689, 2 Al at 2.714", "bader_charge_e": -1.8}]}, "structure_r2SCAN": {"space_group": "Pnnm (58)", "cell_ang": [[4.456, 0.0, 0.0], [0.0, 6.301, 0.0], [0.0, 0.0, 60.597]], "atoms_ang": ["Al 2.228 3.251 1.030", "Sb 0.000 4.801 1.035", "Al 0.000 0.100 3.195", "Sb 2.228 1.650 3.190", "Al 2.228 3.251 5.350", "Sb 0.000 4.800 5.357", "Al 0.000 0.101 7.518", "Sb 2.228 1.650 7.508", "Al 2.228 3.252 9.667", "Sb 0.000 4.800 9.682", "Al 0.000 0.129 11.827", "Sb 2.228 1.666 11.828", "Al 2.228 3.150 14.086", "Sb 0.000 4.723 13.921", "Sb 0.000 0.017 16.283", "Al 2.228 1.590 16.118", "Sb 2.228 3.074 18.376", "Al 0.000 4.612 18.376", "Sb 0.000 -0.060 20.521", "Al 2.228 1.488 20.537", "Sb 2.228 3.090 22.695", "Al 0.000 4.639 22.685", "Sb 0.000 -0.060 24.847", "Al 2.228 1.489 24.854", "Sb 2.228 3.090 27.013", "Al 0.000 4.640 27.008", "Sb 0.000 -0.060 29.169", "Al 2.228 1.489 29.173", "Sb 2.228 3.090 31.333", "Al 0.000 4.640 31.329", "Sb 0.000 -0.060 33.489", "Al 2.228 1.489 33.494", "Sb 2.228 3.090 35.655", "Al 0.000 4.640 35.648", "Sb 0.000 -0.061 37.807", "Al 2.228 1.488 37.817", "Sb 2.228 3.091 39.981", "Al 0.000 4.639 39.965", "Sb 0.000 -0.077 42.127", "Al 2.228 1.461 42.126", "Sb 2.228 3.168 44.219", "Al 0.000 4.741 44.384", "Al 0.000 -0.001 46.417", "Sb 2.228 1.572 46.582", "Al 2.228 3.279 48.675", "Sb 0.000 4.817 48.674", "Al 0.000 0.102 50.836", "Sb 2.228 1.649 50.820", "Al 2.228 3.252 52.984", "Sb 0.000 4.801 52.994", "Al 0.000 0.100 55.153", "Sb 2.228 1.650 55.145", "Al 2.228 3.251 57.307", "Sb 0.000 4.800 57.312", "Al 0.000 0.100 59.472", "Sb 2.228 1.650 59.468"]}, "run_times": ["r²SCAN relaxation of the perfect crystal, in the DFT code (2 atoms): 8 s on 8 vCPUs (AMD EPYC).", "a search of a boundary's structures on the learned potential PET-MAD (56 atoms): 66 s on 16 vCPUs (AMD EPYC).", "r²SCAN relaxation of a fault, with single points of it and of the perfect crystal, in the DFT code (56 atoms): 586 s on 16 vCPUs (Intel Xeon).", "r²SCAN relaxation of a fault under its strain or carriers, with single points of it and of the perfect crystal, in the DFT code (56 atoms): 330 s on 16 vCPUs (AMD EPYC).", "HSE06 single points on r²SCAN's structures, in the DFT code (56 atoms): 517 s on 16 vCPUs (AMD EPYC).", "PBEsol search for the perfect crystal's volume, in the DFT code (2 atoms): 4 s on 8 vCPUs (AMD EPYC).", "PBEsol single points on r²SCAN's structures, in the DFT code (56 atoms): 185 s on 16 vCPUs (Intel Xeon).", "LDA search for the perfect crystal's volume, in the DFT code (2 atoms): 4 s on 8 vCPUs (AMD EPYC).", "LDA single points on r²SCAN's structures, in the DFT code (56 atoms): 130 s on 16 vCPUs (Intel Xeon).", "TASK single points on r²SCAN's structures, in the DFT code (56 atoms): 683 s on 16 vCPUs (Intel Xeon)."]}